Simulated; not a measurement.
{"formula": "AgVICl6", "space_group": "P1", "property": "Bader charges", "method": {"name": "r²SCAN+rVV10, with Bader's analysis of the density", "program": "our DFT code", "known_error": "In our tests on over 100 crystals, our DFT code's and VASP's mean charges of an element differed by 0.01 e in the median, and by about 0.3 e at most, in perchlorates, where our DFT code's match a calculation with all the electrons."}, "notes": ["Sites are numbered by element in the order of the structure's list, and are given only where an element's atoms differ by 0.05 e or more.", "A Bader charge is not an oxidation state: in a salt it's usually smaller, and in an alloy it also counts how the atoms share the space.", "Our own script averages the atoms' charges, and gives any maximum of the density on a bond between two like atoms of a non-metal or metalloid to those atoms.", "The values leave out spin–orbit coupling.", "The remaining notes are on the crystal's structure and ground state.", "Without a U, the gap in r²SCAN+rVV10 of a compound with moments on an open d shell can be several times too narrow.", "r²SCAN+rVV10 can choose the wrong magnetic order, or give one to a crystal that really has none."], "caution": "The crystal's structure or ground state is in some doubt; see the notes after the results.", "structure": {"cell": {"a": 7.361, "b": 6.071, "c": 6.383, "alpha": 60.57, "beta": 77.38, "gamma": 82.44}, "sites": [["Ag", "1a", 0, 0, 0], ["V", "1a", 0.7173, -0.0547, 0.6195], ["I", "1a", 0.2787, 0.3435, 0.8815], ["Cl", "1a", 0.1433, 0.5488, 0.1388], ["Cl", "1a", 0.0198, -0.1225, 0.5101], ["Cl", "1a", 0.4103, 0.1185, 0.6072], ["Cl", "1a", 0.6611, 0.6153, 0.964], ["Cl", "1a", 0.6653, -0.0837, 0.3002], ["Cl", "1a", 0.789, 0.2659, 0.6586]], "relaxed_in": "r²SCAN+rVV10", "starting_structure": "a calculated one from the Alexandria database"}, "values": {"mean_charges_e": {"Ag": 0.59, "V": 1.85, "I": 0.44, "Cl": -0.48}, "charges_of_unlike_sites_e": {"Cl1": -0.43, "Cl2": -0.52, "Cl3": -0.48, "Cl4": -0.42, "Cl5": -0.52, "Cl6": -0.51}, "mean_basin_volumes_Å3": {"Ag": 20.8, "V": 9.1, "I": 36.9, "Cl": 28.8}}, "ground_state": {"method": "r²SCAN+rVV10", "program": "our DFT code", "energy_above_hull_meV_per_atom": 39, "magnetic_order": "ferromagnetic", "kind_of_order_is_decided_in_this_method": false}, "notes_on_the_results": {"notes": ["The remaining notes are on the crystal's structure and ground state.", "The crystal's relaxation moved far from the starting structure.", "The crystal's strongest bonds, judged by their lengths, formed layers before its relaxation, and now form a three-dimensional network.", "The magnetic order is undecided, since the lowest states are too close to rank with confidence.", "The gap depends on the order: in r²SCAN+rVV10 and on the same k-points, another state, with opposed spins and no net moment, has a gap that is 0.07 eV wider."]}, "run_times": {"this_property": ["Our DFT code, r²SCAN+rVV10 single point with Bader charges (9 atoms, 180 k-points, spin-polarised): 56 s on 16 vCPUs (Intel Xeon)."]}}